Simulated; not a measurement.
{"formula": "RbCaCrCl6", "space_group": "P-31c", "property": "Bader charges", "method": {"name": "r²SCAN+U+rVV10 (U = 1 eV on Cr), with Bader's analysis of the density", "program": "our DFT code", "known_error": "In our tests on over 100 crystals, our DFT code's and VASP's mean charges of an element differed by 0.01 e in the median, and by about 0.3 e at most, in perchlorates, where our DFT code's match a calculation with all the electrons."}, "notes": ["A Bader charge is not an oxidation state: in a salt it's usually smaller, and in an alloy it also counts how the atoms share the space.", "Our own script averages the atoms' charges, and gives any maximum of the density on a bond between two like atoms of a non-metal or metalloid to those atoms.", "The remaining notes are on the crystal's structure and ground state.", "In our tests on five chlorides and bromides, the gap in r²SCAN with a U was up to 1.5 eV too narrow.", "r²SCAN+U+rVV10 can choose the wrong magnetic order, or give one to a crystal that really has none."], "caution": "The crystal's structure or ground state is in some doubt; see the notes after the results.", "values": {"mean_charges_e": {"Rb": 0.89, "Ca": 1.6, "Cr": 1.68, "Cl": -0.69}, "mean_basin_volumes_Å3": {"Rb": 28.6, "Ca": 13.2, "Cr": 9.2, "Cl": 33.1}}, "structure": {"cell": {"a": 6.674, "c": 13.918}, "sites": [["Rb", "2b", 0, 0, 0], ["Ca", "2c", "1/3", "2/3", 0.25], ["Cr", "2d", "2/3", "1/3", 0.25], ["Cl", "12i", 0.0397, 0.3865, 0.6501]], "relaxed_in": "r²SCAN+U+rVV10 (U = 1 eV on Cr)", "starting_structure": "a calculated one from the Alexandria database"}, "ground_state": {"method": "r²SCAN+U+rVV10", "program": "our DFT code", "energy_above_hull_meV_per_atom": 45, "magnetic_order": "ferromagnetic", "kind_of_order_is_decided_in_this_method": false}, "notes_on_the_results": {"notes": ["The basins leave out 7% of the cell, where the density is under 0.001 electrons per bohr³.", "The remaining notes are on the crystal's structure and ground state.", "The magnetic order is undecided, since the lowest states are too close to rank with confidence."]}, "run_times": {"this_property": ["Our DFT code, r²SCAN+U+rVV10 single point with Bader charges (18 atoms, 75 k-points, spin-polarised): 28 s on 16 vCPUs (Intel Xeon)."]}}